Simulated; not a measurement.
{"formula": "Am3SbO3", "space_group": "C2/m", "property": "band gap", "method": {"name": "HSE06, without phonons or spin–orbit coupling", "program": "dft", "known_error": "In our tests HSE06 left no gap in two magnets that are measured to have one of about 1 eV or more."}, "notes": ["The calculation keeps the crystal's symmetry, so it could miss a gap that needs orbitals or charges to order, or atoms to pair.", "The remaining notes are on the crystal's structure and ground state.", "Nearly all the compounds of Am from which the hull is built are copies of like elements' compounds, so a missing competing phase is likelier than usual.", "A partly filled 5f shell has several states in r²SCAN, and a calculation can end in one that is up to 0.1 eV per atom above the lowest, with another gap and another ranking of the magnetic orders. In our tests, r²SCAN's volumes for metals with moments on americium ran from 4 to 15% too large. In our tests against measurement, r²SCAN bound trivalent americium too weakly, by about 0.8 eV for each Am atom, and tetravalent by 0.4. So it can make americium divalent where it really isn't.", "The ground state's moments on americium are the spins alone, without the orbital moments that spin–orbit coupling brings. In trivalent americium, the usual kind, the orbital moment cancels the spin, so americium may really have no moment.", "DFT can miss strong correlation in the 5f bands of americium, so the real states at the Fermi level may be quite different.", "Without a U, r²SCAN can turn an insulating oxide or halide with moments into a metal.", "r²SCAN can give a metal moments that are too large, or that the real one lacks, and can choose the wrong order."], "structure": {"cell": {"a": 13.753, "b": 3.867, "c": 12.179, "beta": 119.07}, "sites": [["Am", "4i", 0.1196, 0, 0.4396], ["Am", "4i", 0.1277, 0, 0.8999], ["Am", "4i", 0.343, 0, 0.7946], ["Sb", "4i", 0.383, 0, 0.3246], ["O", "4i", 0.0622, 0, 0.1987], ["O", "4i", 0.3076, 0, 0.5944], ["O", "4i", 0.3293, 0, 0.9794]], "relaxed_in": "r²SCAN", "starting_structure": "a guess, made by putting other elements into another crystal's structure, with its cell estimated from like compounds, by learned potentials and a fit to DFT's volumes"}, "values": {"band_gap_eV": 0.0}, "ground_state": {"method": "r²SCAN", "program": "dft", "energy_above_hull_meV_per_atom": 0, "band_gap_eV": 0.0, "band_gap_with_spin_orbit_eV": 0.0, "magnetic_order": "ferromagnetic"}, "notes_on_the_results": {"notes": ["Neither spin has a gap at the Fermi level in HSE06."]}, "run_times": {"this_property": ["HSE06 single point with band energies, 2 runs (14 atoms, 54 k-points, bands at 11 k-points, spin-polarised): 20 to 31 min each on 16 vCPUs (AMD EPYC).", "PBEsol+U single point, 3 runs (14 atoms, 15 k-points, spin-polarised): 17 to 29 s each on 4 vCPUs, summing to 69 s.", "PBEsol+U search for the lowest filling of the orbitals (14 atoms, 15 k-points, spin-polarised, light settings): 8.6 min on 4 vCPUs (Intel Xeon).", "Together these used 14 vCPU-hours."]}}